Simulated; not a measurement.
{"material": "Si₀.₀₆₂₅Ge₀.₉₃₇₅/Si₀.₄₃₇₅Ge₀.₅₆₂₅ on Si₀.₂₅Ge₀.₇₅(110)", "family": "junctions of silicon, germanium and tin", "design": {"substrate": "Si0.25Ge0.75", "face": "110", "first": "Si0.0625Ge0.9375", "second": "Si0.4375Ge0.5625"}, "junction": "Si₀.₀₆₂₅Ge₀.₉₃₇₅/Si₀.₄₃₇₅Ge₀.₅₆₂₅ on Si₀.₂₅Ge₀.₇₅(110)", "substrate": "Si0.25Ge0.75", "face": "110", "method": "VASP. Each layer is strained to the substrate's lattice and relaxed in r²SCAN+rVV10. Its band edges are HSE06's, plus the shift that spin–orbit coupling gives the valence edge in r²SCAN. A superlattice of the two, relaxed in r²SCAN, lines them up. An alloy's conduction edge is the centre of its lowest unfolded valley. Its valence edge comes from the centre of its cell's three top levels, split again by the standard three-band formula, with its parents' calculated splitting under this strain and the cell's own strength of spin–orbit coupling.", "check_against_measurements": {"summary": "Against 19 measured junctions on (001), the barrier for holes missed by 0.10 eV on average, which passed narrowly. Most were measured by only one laboratory each, 17 have pure silicon as one side, and only three differ in tin, by up to 10%. The four barriers for electrons all join silicon to alloys with at most 35% germanium, so those in germanium-rich or tin alloys are unchecked, as are junctions of germanium with its tin alloys, the (110) face and the gaps.", "properties": {"barrier for holes": {"bar": "met", "least_change_taken_as_resolved": "0.2 eV"}, "barrier for electrons": {"bar": "missed, with only four measured junctions against the six needed, though those were 0.05 eV off on average", "least_change_taken_as_resolved": "0.2 eV"}}}, "limits": "The atoms are at rest and the interfaces abrupt. Each layer is taken as coherent and uniform, whether or not it could be grown so. This method's gaps are mostly too small, by up to about 0.3 eV in cubic III–V compounds, 0.5 in cubic II–VI ones and 0.9 in ZnO, so it can close a narrow gap that is really open. Against the centre of the top levels in cells of 256 atoms, in r²SCAN without spin–orbit coupling, an alloy's valence edge was mostly within 0.04 eV, but up to 0.12 too low in alloys of very unlike anions, whose highest, partly localised level lay up to 0.18 above it. The small cell also mixes the valleys, so the conduction edge can lie 0.3 eV above the cell's lowest level, and is then uncertain by about 0.1.", "definition": "A barrier is the step in energy that a carrier meets in passing from the first layer into the second, as the mean of the superlattice's two interfaces. For electrons it is the second layer's conduction edge less the first's, and for holes the first layer's valence edge less the second's.", "barriers_eV": {"HSE06": {"electrons": -0.099, "holes": 0.282}, "HSE06 with spin–orbit coupling": {"electrons": -0.099, "holes": 0.328}}, "alignment_as_calculated": "of type II, with electrons in the second layer and holes in the first, whose edges lie 0.63 eV apart, though its smaller barrier is near enough to zero for the method's error to change the type", "first_layer": {"material": "Si0.0625Ge0.9375", "cell": "one special quasirandom structure of 32 atoms", "unstrained_a_by_Vegards_law_A": 5.637, "mean_strain_in_plane_percent": -0.73, "strain_along_growth_axis_percent": 0.31, "mean_tensile_stress_in_plane_GPa": -1.3, "mean_bond_lengths_A": {"Ge–Ge": 2.437, "Si–Ge": 2.398}, "band_gap_eV": {"HSE06": 0.816, "HSE06 with spin–orbit coupling": 0.729}, "HSE06_valleys_above_conduction_edge_eV": {"L": [0.12, 0.12, 0.0, 0.0], "Δ": [0.19, 0.19, 0.12], "X": [0.36, 0.34, 0.24], "Γ": [0.34]}, "splitting_of_top_two_valence_bands_from_its_parents_under_this_strain_eV": 0.058, "small_cells_own_highest_level_above_the_valence_edge_eV": -0.005, "structure_before_relaxing": {"cell_A": [[7.914, 0.0, 0.0], [0.0, 11.192, 0.0], [0.0, 0.0, 8.007]], "symbols": ["Ge", "Si", "Ge", "Ge", "Ge", "Ge", "Ge", "Ge", "Ge", "Ge", "Ge", "Ge", "Ge", "Ge", "Ge", "Si", "Ge", "Ge", "Ge", "Ge", "Ge", "Ge", "Ge", "Ge", "Ge", "Ge", "Ge", "Ge", "Ge", "Ge", "Ge", "Ge"], "positions_A": [[0.0, 0.0, 1.001], [0.0, 1.399, 3.003], [1.978, 2.798, 3.003], [1.978, 4.197, 1.001], [0.0, 0.0, 5.004], [0.0, 1.399, 7.006], [1.978, 2.798, 7.006], [1.978, 4.197, 5.004], [0.0, 5.596, 1.001], [0.0, 6.995, 3.003], [1.978, 8.394, 3.003], [1.978, 9.793, 1.001], [0.0, 5.596, 5.004], [0.0, 6.995, 7.006], [1.978, 8.394, 7.006], [1.978, 9.793, 5.004], [3.957, 0.0, 1.001], [3.957, 1.399, 3.003], [5.935, 2.798, 3.003], [5.935, 4.197, 1.001], [3.957, 0.0, 5.004], [3.957, 1.399, 7.006], [5.935, 2.798, 7.006], [5.935, 4.197, 5.004], [3.957, 5.596, 1.001], [3.957, 6.995, 3.003], [5.935, 8.394, 3.003], [5.935, 9.793, 1.001], [3.957, 5.596, 5.004], [3.957, 6.995, 7.006], [5.935, 8.394, 7.006], [5.935, 9.793, 5.004]]}, "structure_after_relaxing": {"cell_A": [[7.914, 0.0, 0.0], [0.0, 11.192, 0.0], [0.0, 0.0, 7.997]], "symbols": ["Ge", "Si", "Ge", "Ge", "Ge", "Ge", "Ge", "Ge", "Ge", "Ge", "Ge", "Ge", "Ge", "Ge", "Ge", "Si", "Ge", "Ge", "Ge", "Ge", "Ge", "Ge", "Ge", "Ge", "Ge", "Ge", "Ge", "Ge", "Ge", "Ge", "Ge", "Ge"], "positions_A": [[0.001, 0.027, 1.028], [0.004, 1.39, 3.003], [1.951, 2.779, 2.999], [1.974, 4.187, 1.004], [0.028, 0.004, 4.97], [0.004, 1.389, 6.993], [1.978, 2.802, 6.997], [1.974, 4.187, 4.994], [0.004, 5.606, 1.0], [0.005, 6.997, 3.003], [1.978, 8.421, 3.027], [1.973, 9.795, 1.004], [-0.0, 5.6, 4.998], [0.005, 6.997, 6.993], [1.974, 8.428, 6.969], [1.974, 9.797, 4.993], [3.956, 0.003, 1.0], [3.953, 1.39, 3.003], [5.963, 2.773, 3.003], [5.94, 4.188, 1.004], [3.93, -0.02, 4.997], [3.953, 1.389, 6.993], [5.936, 2.796, 6.993], [5.94, 4.187, 4.994], [3.952, 5.6, 1.004], [3.952, 6.997, 3.003], [5.935, 8.396, 2.999], [5.941, 9.795, 1.004], [3.957, 5.593, 4.994], [3.952, 6.998, 6.993], [5.94, 8.403, 6.997], [5.94, 9.795, 4.994]]}}, "second_layer": {"material": "Si0.4375Ge0.5625", "cell": "one special quasirandom structure of 32 atoms", "unstrained_a_by_Vegards_law_A": 5.555, "mean_strain_in_plane_percent": 0.74, "strain_along_growth_axis_percent": -0.53, "mean_tensile_stress_in_plane_GPa": 1.7, "mean_bond_lengths_A": {"Ge–Ge": 2.45, "Si–Ge": 2.407, "Si–Si": 2.37}, "band_gap_eV": {"HSE06": 0.999, "HSE06 with spin–orbit coupling": 0.958}, "HSE06_valleys_above_conduction_edge_eV": {"Δ": [0.0, 0.0, 0.02], "X": [0.13, 0.13, 0.1], "L": [0.22, 0.23, 0.37, 0.34], "Γ": [1.11]}, "splitting_of_top_two_valence_bands_from_its_parents_under_this_strain_eV": 0.067, "small_cells_own_highest_level_above_the_valence_edge_eV": 0.02, "structure_before_relaxing": {"cell_A": [[7.914, 0.0, 0.0], [0.0, 11.192, 0.0], [0.0, 0.0, 7.821]], "symbols": ["Si", "Ge", "Ge", "Si", "Ge", "Si", "Ge", "Si", "Si", "Si", "Ge", "Si", "Ge", "Si", "Ge", "Ge", "Ge", "Ge", "Si", "Si", "Ge", "Ge", "Si", "Ge", "Ge", "Ge", "Si", "Ge", "Ge", "Si", "Si", "Ge"], "positions_A": [[0.0, 0.0, 0.978], [0.0, 1.399, 2.933], [1.978, 2.798, 2.933], [1.978, 4.197, 0.978], [0.0, 0.0, 4.888], [0.0, 1.399, 6.844], [1.978, 2.798, 6.844], [1.978, 4.197, 4.888], [0.0, 5.596, 0.978], [0.0, 6.995, 2.933], [1.978, 8.394, 2.933], [1.978, 9.793, 0.978], [0.0, 5.596, 4.888], [0.0, 6.995, 6.844], [1.978, 8.394, 6.844], [1.978, 9.793, 4.888], [3.957, 0.0, 0.978], [3.957, 1.399, 2.933], [5.935, 2.798, 2.933], [5.935, 4.197, 0.978], [3.957, 0.0, 4.888], [3.957, 1.399, 6.844], [5.935, 2.798, 6.844], [5.935, 4.197, 4.888], [3.957, 5.596, 0.978], [3.957, 6.995, 2.933], [5.935, 8.394, 2.933], [5.935, 9.793, 0.978], [3.957, 5.596, 4.888], [3.957, 6.995, 6.844], [5.935, 8.394, 6.844], [5.935, 9.793, 4.888]]}, "structure_after_relaxing": {"cell_A": [[7.914, 0.0, 0.0], [0.0, 11.192, 0.0], [0.0, 0.0, 7.814]], "symbols": ["Si", "Ge", "Ge", "Si", "Ge", "Si", "Ge", "Si", "Si", "Si", "Ge", "Si", "Ge", "Si", "Ge", "Ge", "Ge", "Ge", "Si", "Si", "Ge", "Ge", "Si", "Ge", "Ge", "Ge", "Si", "Ge", "Ge", "Si", "Si", "Ge"], "positions_A": [[0.013, -0.004, 0.947], [-0.023, 1.409, 2.896], [1.969, 2.851, 2.923], [1.947, 4.245, 0.969], [-0.017, 0.023, 4.915], [-0.022, 1.408, 6.871], [1.94, 2.822, 6.846], [1.965, 4.22, 4.892], [-0.013, 5.593, 0.976], [-0.022, 6.983, 2.898], [1.939, 8.393, 2.892], [1.945, 9.819, 0.967], [0.015, 5.62, 4.884], [-0.023, 6.981, 6.869], [1.97, 8.362, 6.876], [1.967, 9.794, 4.892], [3.941, -0.033, 0.976], [3.98, 1.438, 2.916], [5.945, 2.82, 2.894], [5.97, 4.192, 0.97], [3.975, -0.003, 4.884], [3.981, 1.437, 6.851], [5.973, 2.793, 6.876], [5.949, 4.163, 4.891], [3.972, 5.562, 0.946], [3.979, 7.009, 2.917], [5.972, 8.362, 2.92], [5.969, 9.764, 0.968], [3.941, 5.592, 4.914], [3.978, 7.006, 6.851], [5.942, 8.334, 6.846], [5.949, 9.733, 4.891]]}}, "superlattice_before_relaxing": {"cell_A": [[7.914, 0.0, 0.0], [0.0, 11.192, 0.0], [0.0, 0.0, 31.621]], "symbols": ["Ge", "Si", "Ge", "Ge", "Ge", "Ge", "Ge", "Ge", "Ge", "Ge", "Ge", "Ge", "Ge", "Ge", "Ge", "Si", "Ge", "Ge", "Ge", "Ge", "Ge", "Ge", "Ge", "Ge", "Ge", "Ge", "Ge", "Ge", "Ge", "Ge", "Ge", "Ge", "Ge", "Si", "Ge", "Ge", "Ge", "Ge", "Ge", "Ge", "Ge", "Ge", "Ge", "Ge", "Ge", "Ge", "Ge", "Si", "Ge", "Ge", "Ge", "Ge", "Ge", "Ge", "Ge", "Ge", "Ge", "Ge", "Ge", "Ge", "Ge", "Ge", "Ge", "Ge", "Si", "Ge", "Ge", "Si", "Ge", "Si", "Ge", "Si", "Si", "Si", "Ge", "Si", "Ge", "Si", "Ge", "Ge", "Ge", "Ge", "Si", "Si", "Ge", "Ge", "Si", "Ge", "Ge", "Ge", "Si", "Ge", "Ge", "Si", "Si", "Ge", "Si", "Ge", "Ge", "Si", "Ge", "Si", "Ge", "Si", "Si", "Si", "Ge", "Si", "Ge", "Si", "Ge", "Ge", "Ge", "Ge", "Si", "Si", "Ge", "Ge", "Si", "Ge", "Ge", "Ge", "Si", "Ge", "Ge", "Si", "Si", "Ge"], "positions_A": [[0.001, 0.027, 1.028], [0.004, 1.39, 3.003], [1.951, 2.779, 2.999], [1.974, 4.187, 1.004], [0.028, 0.004, 4.97], [0.004, 1.389, 6.993], [1.978, 2.802, 6.997], [1.974, 4.187, 4.994], [0.004, 5.606, 1.0], [0.005, 6.997, 3.003], [1.978, 8.421, 3.027], [1.973, 9.795, 1.004], [7.914, 5.6, 4.998], [0.005, 6.997, 6.993], [1.974, 8.428, 6.969], [1.974, 9.797, 4.993], [3.956, 0.003, 1.0], [3.953, 1.39, 3.003], [5.963, 2.773, 3.003], [5.94, 4.188, 1.004], [3.93, 11.172, 4.997], [3.953, 1.389, 6.993], [5.936, 2.796, 6.993], [5.94, 4.187, 4.994], [3.952, 5.6, 1.004], [3.952, 6.997, 3.003], [5.935, 8.396, 2.999], [5.941, 9.795, 1.004], [3.957, 5.593, 4.994], [3.952, 6.998, 6.993], [5.94, 8.403, 6.997], [5.94, 9.795, 4.994], [0.001, 0.027, 9.024], [0.004, 1.39, 11.0], [1.951, 2.779, 10.995], [1.974, 4.187, 9.001], [0.028, 0.004, 12.966], [0.004, 1.389, 14.99], [1.978, 2.802, 14.994], [1.974, 4.187, 12.99], [0.004, 5.606, 8.996], [0.005, 6.997, 10.999], [1.978, 8.421, 11.023], [1.973, 9.795, 9.0], [7.914, 5.6, 12.994], [0.005, 6.997, 14.989], [1.974, 8.428, 14.965], [1.974, 9.797, 12.99], [3.956, 0.003, 8.997], [3.953, 1.39, 10.999], [5.963, 2.773, 10.999], [5.94, 4.188, 9.001], [3.93, 11.172, 12.994], [3.953, 1.389, 14.989], [5.936, 2.796, 14.99], [5.94, 4.187, 12.99], [3.952, 5.6, 9.0], [3.952, 6.997, 10.999], [5.935, 8.396, 10.996], [5.941, 9.795, 9.0], [3.957, 5.593, 12.991], [3.952, 6.998, 14.989], [5.94, 8.403, 14.993], [5.94, 9.795, 12.99], [0.013, 11.188, 16.941], [7.891, 1.409, 18.89], [1.969, 2.851, 18.916], [1.947, 4.245, 16.962], [7.897, 0.023, 20.908], [7.892, 1.408, 22.864], [1.94, 2.822, 22.839], [1.965, 4.22, 20.886], [7.901, 5.593, 16.969], [7.892, 6.983, 18.891], [1.939, 8.393, 18.885], [1.945, 9.819, 16.96], [0.015, 5.62, 20.877], [7.891, 6.981, 22.862], [1.97, 8.362, 22.869], [1.967, 9.794, 20.886], [3.941, 11.159, 16.969], [3.98, 1.438, 18.909], [5.945, 2.82, 18.887], [5.97, 4.192, 16.963], [3.975, 11.189, 20.877], [3.981, 1.437, 22.844], [5.973, 2.793, 22.869], [5.949, 4.163, 20.884], [3.972, 5.562, 16.939], [3.979, 7.009, 18.91], [5.972, 8.362, 18.914], [5.969, 9.764, 16.962], [3.941, 5.592, 20.907], [3.978, 7.006, 22.844], [5.942, 8.334, 22.84], [5.949, 9.733, 20.884], [0.013, 11.188, 24.755], [7.891, 1.409, 26.704], [1.969, 2.851, 26.731], [1.947, 4.245, 24.776], [7.897, 0.023, 28.722], [7.892, 1.408, 30.678], [1.94, 2.822, 30.653], [1.965, 4.22, 28.7], [7.901, 5.593, 24.783], [7.892, 6.983, 26.705], [1.939, 8.393, 26.699], [1.945, 9.819, 24.775], [0.015, 5.62, 28.691], [7.891, 6.981, 30.676], [1.97, 8.362, 30.683], [1.967, 9.794, 28.7], [3.941, 11.159, 24.783], [3.98, 1.438, 26.723], [5.945, 2.82, 26.701], [5.97, 4.192, 24.777], [3.975, 11.189, 28.691], [3.981, 1.437, 30.658], [5.973, 2.793, 30.683], [5.949, 4.163, 28.699], [3.972, 5.562, 24.753], [3.979, 7.009, 26.724], [5.972, 8.362, 26.728], [5.969, 9.764, 24.776], [3.941, 5.592, 28.721], [3.978, 7.006, 30.658], [5.942, 8.334, 30.654], [5.949, 9.733, 28.698]]}, "superlattice_after_relaxing": {"cell_A": [[7.914, 0.0, 0.0], [0.0, 11.192, 0.0], [0.0, 0.0, 31.621]], "symbols": ["Ge", "Si", "Ge", "Ge", "Ge", "Ge", "Ge", "Ge", "Ge", "Ge", "Ge", "Ge", "Ge", "Ge", "Ge", "Si", "Ge", "Ge", "Ge", "Ge", "Ge", "Ge", "Ge", "Ge", "Ge", "Ge", "Ge", "Ge", "Ge", "Ge", "Ge", "Ge", "Ge", "Si", "Ge", "Ge", "Ge", "Ge", "Ge", "Ge", "Ge", "Ge", "Ge", "Ge", "Ge", "Ge", "Ge", "Si", "Ge", "Ge", "Ge", "Ge", "Ge", "Ge", "Ge", "Ge", "Ge", "Ge", "Ge", "Ge", "Ge", "Ge", "Ge", "Ge", "Si", "Ge", "Ge", "Si", "Ge", "Si", "Ge", "Si", "Si", "Si", "Ge", "Si", "Ge", "Si", "Ge", "Ge", "Ge", "Ge", "Si", "Si", "Ge", "Ge", "Si", "Ge", "Ge", "Ge", "Si", "Ge", "Ge", "Si", "Si", "Ge", "Si", "Ge", "Ge", "Si", "Ge", "Si", "Ge", "Si", "Si", "Si", "Ge", "Si", "Ge", "Si", "Ge", "Ge", "Ge", "Ge", "Si", "Si", "Ge", "Ge", "Si", "Ge", "Ge", "Ge", "Si", "Ge", "Ge", "Si", "Si", "Ge"], "positions_A": [[-0.008, 0.043, 1.003], [0.002, 1.384, 2.997], [1.949, 2.78, 2.987], [1.97, 4.198, 0.993], [0.029, 0.004, 4.968], [0.004, 1.388, 6.991], [1.977, 2.804, 6.998], [1.974, 4.183, 4.989], [-0.005, 5.621, 0.978], [0.003, 6.998, 2.998], [1.977, 8.426, 3.037], [1.968, 9.8, 1.016], [7.914, 5.599, 4.994], [0.005, 6.995, 6.993], [1.973, 8.427, 6.976], [1.974, 9.796, 5.004], [3.963, -0.003, 1.002], [3.954, 1.384, 3.004], [5.964, 2.772, 2.998], [5.946, 4.171, 0.983], [3.928, 11.175, 5.002], [3.952, 1.39, 6.996], [5.936, 2.798, 6.995], [5.939, 4.186, 4.99], [3.963, 5.602, 0.99], [3.953, 6.996, 2.997], [5.936, 8.403, 2.993], [5.944, 9.77, 0.971], [3.956, 5.594, 4.99], [3.951, 6.997, 6.99], [5.94, 8.404, 6.993], [5.939, 9.798, 4.991], [0.0, 0.028, 9.023], [0.003, 1.39, 10.998], [1.95, 2.778, 11.001], [1.973, 4.187, 9.006], [0.03, 0.01, 12.964], [0.008, 1.368, 15.006], [1.966, 2.823, 15.036], [1.971, 4.178, 13.003], [0.004, 5.609, 9.004], [0.004, 6.999, 11.012], [1.98, 8.422, 11.029], [1.973, 9.794, 9.006], [7.916, 5.599, 13.009], [0.007, 6.971, 15.026], [1.964, 8.44, 14.981], [1.972, 9.795, 12.995], [3.956, 0.003, 8.998], [3.953, 1.388, 11.0], [5.962, 2.774, 11.011], [5.94, 4.187, 9.007], [3.927, 11.182, 13.0], [3.949, 1.402, 14.997], [5.948, 2.803, 15.031], [5.942, 4.181, 13.012], [3.952, 5.6, 8.998], [3.952, 6.994, 10.998], [5.933, 8.4, 11.0], [5.94, 9.794, 9.0], [3.953, 5.591, 12.99], [3.948, 7.003, 14.981], [5.947, 8.392, 14.991], [5.942, 9.799, 12.997], [0.021, 11.173, 16.961], [7.892, 1.414, 18.89], [1.97, 2.85, 18.927], [1.949, 4.235, 16.974], [7.896, 0.023, 20.907], [7.892, 1.408, 22.865], [1.94, 2.821, 22.838], [1.965, 4.223, 20.89], [7.909, 5.578, 16.991], [7.894, 6.98, 18.895], [1.941, 8.385, 18.872], [1.948, 9.815, 16.949], [0.016, 5.621, 20.881], [7.891, 6.982, 22.862], [1.97, 8.363, 22.861], [1.966, 9.794, 20.872], [3.935, 11.165, 16.966], [3.98, 1.445, 18.905], [5.945, 2.823, 18.89], [5.966, 4.207, 16.982], [3.977, 11.186, 20.869], [3.982, 1.436, 22.839], [5.975, 2.792, 22.867], [5.951, 4.164, 20.887], [3.962, 5.558, 16.954], [3.98, 7.009, 18.915], [5.973, 8.356, 18.918], [5.968, 9.787, 16.994], [3.943, 5.591, 20.913], [3.979, 7.007, 22.847], [5.943, 8.334, 22.843], [5.951, 9.729, 20.886], [0.014, 11.188, 24.754], [7.891, 1.408, 26.704], [1.969, 2.854, 26.726], [1.946, 4.245, 24.772], [7.894, 0.018, 28.724], [7.888, 1.427, 30.661], [1.949, 2.801, 30.613], [1.968, 4.229, 28.69], [7.901, 5.591, 24.776], [7.892, 6.98, 26.694], [1.937, 8.392, 26.694], [1.944, 9.819, 24.769], [0.013, 5.623, 28.68], [7.889, 7.007, 30.645], [1.977, 8.349, 30.67], [1.968, 9.795, 28.698], [3.94, 11.16, 24.781], [3.981, 1.441, 26.723], [5.946, 2.82, 26.69], [5.971, 4.192, 24.77], [3.978, 11.179, 28.685], [3.985, 1.425, 30.65], [5.964, 2.786, 30.645], [5.948, 4.168, 28.68], [3.972, 5.562, 24.756], [3.98, 7.012, 26.727], [5.975, 8.359, 26.724], [5.97, 9.764, 24.776], [3.945, 5.593, 28.725], [3.982, 7.001, 30.668], [5.937, 8.344, 30.655], [5.949, 9.729, 28.693]]}, "run_times": ["r²SCAN+rVV10 relaxation of a strained layer in VASP, 2 runs (32 atoms): 1,373 to 1,536 s each on 16 vCPUs (AMD EPYC).", "r²SCAN and HSE06 levels of a strained layer in VASP, 2 runs (32 atoms): 2,281 to 4,558 s each on 16 vCPUs (AMD EPYC).", "r²SCAN levels of a strained layer, without and with spin–orbit coupling, in VASP, 2 runs (32 atoms): 749 to 941 s each on 16 vCPUs (AMD EPYC).", "r²SCAN relaxation of the superlattice in VASP (128 atoms): 3,304 s on 60 vCPUs (AMD EPYC)."]}